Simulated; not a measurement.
{"formula": "CaBeAsH", "space_group": "R-3m", "property": "relaxed structure and formation energy", "method": {"name": "r²SCAN", "program": "dft", "known_error": "On compounds other than oxides and halides in our tests, it missed measured formation enthalpies by 0.06 eV per atom and volumes by 1.6% on average. Its competing phases and elements may have used any of our builds. Put on one zero, their energies agreed within 0.13 meV per atom in nine of ten, but about one magnetic run in fifty ended in another state."}, "notes": ["A learned potential took the relaxation's first steps, and DFT finished it. No distortion of lower symmetry was looked for, except any that an order of spins or orbitals brings, so the crystal may be unstable against one.", "The hull is built from a list of measured and predicted phases of these elements, in the same method. Most of those were relaxed by a learned potential and then loosely by DFT, which in a few left the potential's cell as it was.", "The formation energy leaves out zero-point energy, which matters with so much hydrogen.", "A label such as Ca1 counts that element's sites, in the structure's order.", "The formation energy is relative to fcc Ca, hcp Be, black As (not its usual form) and H₂ molecules."], "structure": {"cell": {"a": 3.881, "c": 28.887}, "sites": [["Ca", "3a", 0, 0, 0], ["Ca", "3b", 0, 0, 0.5], ["Be", "6c", 0, 0, 0.2446], ["As", "6c", 0, 0, 0.4003], ["H", "6c", 0, 0, 0.1924]], "relaxed_in": "r²SCAN", "before_relaxation": {"source": "a calculated one from the Alexandria database", "space_group": "R-3m", "cell": {"a": 3.892, "c": 28.997}, "sites": [["Ca", "3a", 0, 0, 0], ["Ca", "3b", 0, 0, 0.5], ["Be", "6c", 0, 0, 0.2445], ["As", "6c", 0, 0, 0.4004], ["H", "6c", 0, 0, 0.1924]]}}, "values": {"formation_energy_eV_per_atom": -0.812, "energy_above_hull_meV_per_atom": 46, "cohesive_energy_eV_per_atom": 3.58, "band_gap_eV": 1.03, "gap_is_direct": false, "least_direct_gap_eV": 2.31, "density_g_per_cm3": 3.31, "volume_Å3_per_atom": 15.7, "magnetic_order": "none", "dimensions_of_bonding": 3, "is_polar": false, "nearest_neighbours_Å": {"Be–H": 1.51, "Be–As": 2.33, "Ca–H": 2.36, "Ca–As": 2.88}, "neighbours": {"Ca1": "6 As at 2.96 Å [CaAs₆ octahedron, angles 82 to 98°]", "Ca2": "6 H at 2.36 Å and 2 As at 2.88 Å (As–Ca–As 180°) [CaH₆As₂ cube]", "Be": "1 H at 1.51 Å and 3 As at 2.33 Å [BeHAs₃ tetrahedron, angles 106 to 113°]", "As": "3 Be at 2.33 Å and 4 Ca (1 at 2.88 and 3 at 2.96 Å)", "H": "1 Be at 1.51 Å and 3 Ca at 2.36 Å"}, "shortest_distances_of_other_pairs_Å": {"Ca–Be": 3.18, "Ca–Ca": 3.88, "Be–Be": 3.88}, "lowest_mixture_of_other_formulas": [{"formula": "CaBeH4", "space_group": "P2_1/c", "share_of_atoms": 0.375, "formation_energy_eV_per_atom": -0.46, "structure_is_from": "Alexandria"}, {"formula": "Ca2BeAs2", "space_group": "Ibam", "share_of_atoms": 0.312, "formation_energy_eV_per_atom": -1.127, "structure_is_from": "our own calculations"}, {"formula": "CaBe2As2", "space_group": "P-3m1", "share_of_atoms": 0.312, "formation_energy_eV_per_atom": -0.76, "structure_is_from": "the Materials Project"}], "energy_above_that_mixture_meV_per_atom": -50}, "notes_on_the_results": {"notes": ["Through its 6 As, Ca1 shares edges with 6 Ca and 6 Be, and corners with 6 Ca (Ca–As–Ca 131°) and 6 Be. Through its 2 As and 6 H, Ca2 shares edges with 6 Ca and 6 Be, and corners with 6 Ca. Through its 3 As and 1 H, Be shares edges with 6 Ca, and corners with 3 Ca and 6 Be (Be–As–Be 113°).", "The crystal lies 46 meV per atom above another structure of this formula, one from our own calculations in space group P3m1. That structure has a formation energy of −0.858 eV per atom and 14.6 Å³ per atom, and is listed with 4 atoms in its primitive cell. On its own mesh of k-points, that structure's gap is 1.7 eV in r²SCAN.", "No moments survive from a start with parallel spins.", "The band gap is indirect, from Γ to the zone-boundary point k = (0, 0.5, 1). The least direct gap lies at the zone-boundary point k = (0, 0.5, 1). Here k is in the reciprocal axes of the conventional cell.", "At its size, the gap in r²SCAN is typically 20 to 40% too narrow, by our tests, and can be under half the real one."]}, "run_times": {"relaxation_and_ground_state": ["The learned potential PET-MAD, first guess at the structure, which DFT may not use (8 atoms): 10 s on 4 vCPUs (AMD EPYC).", "r²SCAN single point, 2 runs (8 atoms): 12 s (100 k-points, spin-polarised) and 13 s (432 k-points) on 4 vCPUs (Intel Xeon).", "r²SCAN relaxation (8 atoms, 169 k-points, 6 steps): 18 s on 4 vCPUs (Intel Xeon).", "r²SCAN single point with band energies, 2 runs (8 atoms, 100 k-points): 9 s (bands at 60 k-points) and 9 s (bands at 20 k-points) on 4 vCPUs (Intel Xeon).", "Together these used 4.7 vCPU-minutes."]}}